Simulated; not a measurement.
{"formula": "Rb3Mn2Cl8", "space_group": "C2/m", "property": "orbital make-up of the electronic states", "method": {"name": "r²SCAN+U+rVV10 (U = 1.7 eV on Mn), with Löwdin's projections of the states", "program": "our DFT code", "known_error": "In our tests on eleven compounds of Cr to Ni, VASP's U, which acts on other orbitals than our DFT code's, gave the d states 1 to 9 points more of the valence edge, in one made the lowest empty state another band's, and moved the d states' centre up by up to 0.4 eV and the anion's p down by up to 0.6 in the five where those were compared, while another choice of orbitals often changes a share by 10 to 60% of itself."}, "notes": ["Our DFT code projects the states on free atoms' orbitals, made orthogonal by Löwdin's method, and our own script averages over energy, so counts and shares are approximate.", "A shell's centre is the mean energy of the middle 80% of its filled states, over all its element's atoms, and its marks are the means around their 10% and 90% points. Its count includes its share of the bonds, so a formally empty shell has one too.", "Energies are from the Fermi level, and states are counted down to −12 eV, or −17 for Rb 4p and Cl 3p. A shell may have gaps between its marks, so its centre is a mean and needn't be a level. Weight in a distant band can pull a mark far out, and the centre too.", "The U lowers the filled states of the shell that it acts on and raises the empty ones, so these figures depend on its size.", "Densities of states are of both spins, and are converged to about 5%, except beside narrow peaks and in dips. Those at the Fermi level are averaged over about 0.1 eV, so beside a steep edge they take in its tail.", "The empty d shell of Rb isn't projected on, though those of Ca, Sr and Ba are. So the other atoms' figures take in part of that weight, and can read up to about a fifth higher than they would beside one of those three.", "The rest of the states lies in shells that aren't named, such as most elements' outer s, or in no orbital, as between the atoms. Most metals' empty p shells aren't projected on, so their neighbours' counts and shares take in part of that weight.", "These states are calculated without spin–orbit coupling, which would split Rb 4p.", "The remaining notes are on the crystal's structure and ground state.", "r²SCAN+U+rVV10 can choose the wrong magnetic order, or give one to a crystal that really has none."], "caution": "The crystal's structure or ground state is in some doubt; see the notes after the results.", "structure": {"cell": {"a": 12.603, "b": 6.747, "c": 9.991, "beta": 114.62}, "sites": [["Rb", "2a", 0, 0, 0], ["Rb", "4i", 0.21, 0, 0.6135], ["Mn", "4i", 0.3996, 0, 0.2138], ["Cl", "4i", 0.2576, 0, 0.3045], ["Cl", "4i", 0.3228, 0, 0.9604], ["Cl", "8j", 0.0199, 0.2371, 0.3143]], "relaxed_in": "r²SCAN+U+rVV10 (U = 1.7 eV on Mn)", "starting_structure": "a calculated one from the Alexandria database"}, "values": {"filled_shells": {"Rb 4p": {"electrons_per_atom": 6.0, "centre_eV": -9.28, "lower_mark_eV": -9.3, "upper_mark_eV": -9.2}, "Mn 3d": {"electrons_per_atom": 5.1, "centre_eV": -2.94, "lower_mark_eV": -4.0, "upper_mark_eV": -0.5}, "Cl 3p": {"electrons_per_atom": 5.6, "centre_eV": -2.01, "lower_mark_eV": -3.6, "upper_mark_eV": -0.9}}, "states_at_the_fermi_level_per_eV_per_atom": 0.3, "mean_states_per_eV_per_atom_in_ranges_from_the_fermi_level": {"−1.5 to 0 eV": 0.95, "−0.3 to 0 eV": 0.39, "0 to 0.3 eV": 0.25, "0 to 1.5 eV": 0.051}, "shares_at_the_fermi_level_percent": {"Cl 3p": 68, "Mn 3d": 30, "the rest": 2}, "states_at_the_fermi_level_per_eV_per_atom_of_its_element": {"Mn 3d": 0.6, "Cl 3p": 0.34}}, "ground_state": {"method": "r²SCAN+U+rVV10", "program": "our DFT code", "energy_above_hull_meV_per_atom": 93, "magnetic_order": "antiferromagnetic", "kind_of_order_is_decided_in_this_method": false}, "notes_on_the_results": {"notes": ["Within 1.5 eV of the Fermi level the density of states, per eV and atom and averaged over about 0.1 eV, is highest (2.06) at −1.25 eV. It stays above half of that from −1.83 to −1.02 eV, which reaches beyond those 1.5 eV. Within 1.5 eV of the Fermi level it is lowest (0.000) at the upper end of that range.", "The remaining notes are on the crystal's structure and ground state.", "The crystal's relaxation began in space group R-3m with 13 atoms in the primitive cell, and didn't keep that symmetry.", "The magnetic order is undecided, since the lowest states are too close to rank with confidence.", "The pattern of the opposed spins is in doubt, since the order that was lowest in rougher runs seems to lack a change of structure by which the ground state gained.", "The electrons with a U may settle in several states, and this is the lowest that a search found in this cell.", "The ground state's Fermi level lies about 0.3 eV below a gap of about 4.0 eV, with 1 hole between them for every 13 atoms.", "The crystal comes out as a metal with its U, which suits insulators: a U favours moments, and an order of charges or orbitals that would open a gap can be missed."]}, "run_times": {"this_property": ["Our DFT code, r²SCAN+U+rVV10 single point with density of states (26 atoms, 72 k-points, 420-point k-mesh for the density of states, spin-polarised): 25 min on 16 vCPUs (Intel Xeon)."]}}